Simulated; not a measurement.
{"material": "amorphous Si₁O₀.₈N₀.₈ on SiGe₃", "family": "amorphous insulators on silicon, germanium and other cubic channels", "design": {"channel": "SiGe3", "host": "Si", "guest": null, "share": 0.4, "nitrogen": 0.5}, "what": "one periodic stack of amorphous Si₁O₀.₈N₀.₈ and SiGe₃(001), with two interfaces", "formula": "Ge64N52O52Si81", "method": "A stack is periodic, with two abrupt interfaces on SiGe₃(001), and has no native oxide, interlayer, hydrogen or fixed charge. The insulator has just enough extra anions to take the electrons of the faces' cut bonds. The channel is an unstrained, ordered cell of eight atoms, and not a random alloy. The insulator was melted and quenched between the faces by the learned potential PET-MAD, with every mass set to 25 u, under restraints that keep the channel whole, its back bonds free of anions, the anions apart and the film unpolarised. Then r²SCAN relaxed it for up to about eight steps at one k-point, with the channel's inner planes held, and lined up the two sides by the potentials at their atoms. The insulator's edges are medians over 5 cells of the glass alone, which PET-MAD quenched and r²SCAN relaxed. They are from PBE0 with 1/ε∞ of exact exchange, in one snapshot of PET-MAD's zero-point and 300 K vibrations. The channel's edges are HSE06's at r²SCAN's lattice, with the valence edge raised as spin–orbit coupling raises r²SCAN's. The code is our DFT code, but for the channel's lattice and spin–orbit shift and the glass's ε∞, which are VASP's.", "check_against_measurements": {"summary": "This method failed its check, against internal photoemission from one group on 12 channels and photoemission from seven groups on silicon. Between channels, a change in the insulator's conduction edge over the channel's valence edge was 0.68 eV off (root mean square), where 0.5 was allowed and predicting no change gives 0.70. A change of insulator was 0.69 eV off for electrons, against 0.64, and 0.87 for holes, against 0.92. Without silica, both were about twice as far off as predicting no change. Against internal photoemission, the conduction edges of insulators other than silica lay 0.5 eV too low on silicon, on average, and 0.5 eV too high on germanium. Barriers for holes were 0.7 eV too high on average, and Al₂O₃'s and HfO₂'s on silicon 0.9 to 2.3 eV too high. Nine of the alloy channels weren't compared, SiGe among them. The channel's gap, which the barrier for electrons subtracts, is unchecked, as are the density, the permittivity and the bonds.", "properties": {}}, "caveats": ["The potential feels no long-range field, and it sets where the ions near the interface end up, and so the interface's dipole. Melting eight pairs again in r²SCAN moved their mean barriers by up to 0.7 eV, and the standard errors leave that out.", "A stack has a gap if r²SCAN gives it over 0.3 eV at its one k-point. The others are averaged in, and the mean is unsound if they are the majority.", "By our own rule, a cell is partly crystallised if its cations' strongest Bragg peak is over half a perfect crystal's. Glassy ones have 0.15 to 0.4 of it, and some lie between.", "The hybrid's gaps of these glasses can miss those of real films by about 2 eV either way. Silica's is 9.9 eV against a measured 8.9 (Afanas'ev and Stesmans, 2000)."], "this_stack": {"electron_barrier_ev": null, "hole_barrier_ev": null, "r2scan_gap_at_one_k_point_ev": 0.032}, "mean_of_all_stacks": {"electron_barrier_ev": null, "hole_barrier_ev": null, "percent_with_a_gap": 10.0}, "partly_crystallised": false, "strongest_bragg_peak_of_the_cations": 0.181, "mean_atom_of_the_channel_faces": {"bonds_to_insulator_anions": 1.75, "bonds_to_insulator_cations": 0.375, "bonds_along_the_face": 0.125, "share_with_under_four_bonds": 0.062}, "largest_force_left_ev_angstrom": 0.118, "quench_ps": 13.8, "structure_from_learned_potential": {"lattice_angstrom": [[11.229, 0.0, 0.0], [0.0, 11.229, 0.0], [0.0, 0.0, 32.453]], "sites_fractional": [["Ge", 0.0366, 0.0419, 0.4292], ["Ge", 0.2542, 0.2549, 0.4244], ["Ge", 0.0, 0.5049, 0.4326], ["Ge", 0.2987, 0.8118, 0.4295], ["Ge", 0.4646, 0.9667, 0.4326], ["Ge", 0.7224, 0.2668, 0.4456], ["Ge", 0.5046, 0.5132, 0.4278], ["Ge", 0.7195, 0.728, 0.4234], ["Ge", 0.3887, 0.1249, 0.387], ["Ge", 0.3634, 0.6335, 0.3889], ["Ge", 0.8666, 0.1441, 0.3954], ["Ge", 0.8807, 0.6294, 0.3842], ["Si", 0.1219, 0.3826, 0.3866], ["Si", 0.1363, 0.8906, 0.388], ["Si", 0.6315, 0.3787, 0.389], ["Si", 0.622, 0.8877, 0.3886], ["Si", 0.2558, 0.007, 0.3448], ["Si", 0.2467, 0.504, 0.3461], ["Si", 0.7532, 0.0078, 0.3491], ["Si", 0.7531, 0.4993, 0.3456], ["Ge", 0.9965, 0.2531, 0.3469], ["Ge", 0.0095, 0.7614, 0.3461], ["Ge", 0.5095, 0.2559, 0.3458], ["Ge", 0.5021, 0.7531, 0.3464], ["Ge", 0.1264, 0.1236, 0.3028], ["Ge", 0.3736, 0.3764, 0.3028], ["Ge", 0.1264, 0.6236, 0.3028], ["Ge", 0.3736, 0.8764, 0.3028], ["Ge", 0.6264, 0.1236, 0.3028], ["Ge", 0.8736, 0.3764, 0.3028], ["Ge", 0.6264, 0.6236, 0.3028], ["Ge", 0.8736, 0.8764, 0.3028], ["Ge", 0.0014, 0.9986, 0.2585], ["Ge", 0.2486, 0.2514, 0.2585], ["Ge", 0.0014, 0.4986, 0.2585], ["Ge", 0.2486, 0.7514, 0.2585], ["Ge", 0.5014, 0.9986, 0.2585], ["Ge", 0.7486, 0.2514, 0.2585], ["Ge", 0.5014, 0.4986, 0.2585], ["Ge", 0.7486, 0.7514, 0.2585], ["Ge", 0.3736, 0.1236, 0.2153], ["Ge", 0.3736, 0.6236, 0.2153], ["Ge", 0.8736, 0.1236, 0.2153], ["Ge", 0.8736, 0.6236, 0.2153], ["Si", 0.1264, 0.3764, 0.2153], ["Si", 0.1264, 0.8764, 0.2153], ["Si", 0.6264, 0.3764, 0.2153], ["Si", 0.6264, 0.8764, 0.2153], ["Si", 0.2486, 0.9986, 0.173], ["Si", 0.2486, 0.4986, 0.173], ["Si", 0.7486, 0.9986, 0.173], ["Si", 0.7486, 0.4986, 0.173], ["Ge", 0.0014, 0.2514, 0.173], ["Ge", 0.0014, 0.7514, 0.173], ["Ge", 0.5014, 0.2514, 0.173], ["Ge", 0.5014, 0.7514, 0.173], ["Ge", 0.1264, 0.1236, 0.1298], ["Ge", 0.3736, 0.3764, 0.1298], ["Ge", 0.1264, 0.6236, 0.1298], ["Ge", 0.3736, 0.8764, 0.1298], ["Ge", 0.6264, 0.1236, 0.1298], ["Ge", 0.8736, 0.3764, 0.1298], ["Ge", 0.6264, 0.6236, 0.1298], ["Ge", 0.8736, 0.8764, 0.1298], ["Ge", 0.0065, 0.9895, 0.0809], ["Ge", 0.2622, 0.2443, 0.0865], ["Ge", 0.0038, 0.4962, 0.0841], ["Ge", 0.2506, 0.7569, 0.0839], ["Ge", 0.5093, 0.9854, 0.0833], ["Ge", 0.7733, 0.2294, 0.0876], ["Ge", 0.5045, 0.4929, 0.0881], ["Ge", 0.7639, 0.7456, 0.0831], ["Ge", 0.3824, 0.1146, 0.0411], ["Ge", 0.3881, 0.6315, 0.0468], ["Ge", 0.882, 0.1056, 0.033], ["Ge", 0.885, 0.6172, 0.035], ["Si", 0.1491, 0.3804, 0.0467], ["Si", 0.1398, 0.8762, 0.0332], ["Si", 0.6464, 0.3642, 0.0554], ["Si", 0.6408, 0.8622, 0.0385], ["Si", 0.2396, 0.035, 0.9925], ["Si", 0.2609, 0.5197, 0.0051], ["Si", 0.7219, 0.9828, 0.9829], ["Si", 0.7274, 0.4849, 0.0047], ["Ge", 0.038, 0.2493, 0.0045], ["Ge", 0.0529, 0.7134, 0.9873], ["Ge", 0.5575, 0.2159, 0.0121], ["Ge", 0.5443, 0.6996, 0.9985], ["N", 0.23, 0.2752, 0.8185], ["Si", 0.5034, 0.4467, 0.9565], ["O", 0.3449, 0.7904, 0.8481], ["N", 0.7652, 0.2132, 0.7482], ["N", 0.3051, 0.1687, 0.6887], ["Si", 0.5576, 0.1167, 0.5053], ["N", 0.8951, 0.0877, 0.5452], ["Si", 0.7729, 0.9964, 0.5551], ["Si", 0.2453, 0.4335, 0.5842], ["Si", 0.1403, 0.6479, 0.5945], ["N", 0.0632, 0.4119, 0.8349], ["N", 0.5135, 0.928, 0.8936], ["Si", 0.569, 0.6138, 0.498], ["O", 0.2622, 0.9357, 0.7808], ["O", 0.506, 0.4426, 0.9064], ["O", 0.0432, 0.8441, 0.7644], ["Si", 0.3775, 0.2813, 0.8024], ["O", 0.649, 0.4716, 0.8497], ["Si", 0.1883, 0.1987, 0.4968], ["Si", 0.6854, 0.4624, 0.6303], ["Si", 0.421, 0.8559, 0.5147], ["Si", 0.3038, 0.443, 0.7338], ["O", 0.6841, 0.9615, 0.7536], ["Si", 0.9275, 0.4162, 0.5882], ["O", 0.9062, 0.2499, 0.9251], ["N", 0.6561, 0.7304, 0.8766], ["O", 0.0381, 0.7453, 0.694], ["O", 0.9614, 0.4933, 0.9324], ["Si", 0.2055, 0.8188, 0.5283], ["N", 0.7391, 0.6564, 0.81], ["Si", 0.1117, 0.3521, 0.7874], ["Si", 0.6413, 0.9831, 0.6359], ["N", 0.5512, 0.3086, 0.9663], ["O", 0.6214, 0.388, 0.5891], ["Si", 0.5861, 0.2409, 0.6566], ["N", 0.2887, 0.3059, 0.4787], ["O", 0.8084, 0.7435, 0.4687], ["N", 0.6593, 0.2493, 0.8889], ["N", 0.9881, 0.2734, 0.5964], ["O", 0.8678, 0.0172, 0.7886], ["N", 0.5497, 0.2288, 0.7079], ["Si", 0.7544, 0.1948, 0.851], ["Si", 0.4284, 0.1487, 0.7213], ["O", 0.6782, 0.1134, 0.8181], ["Si", 0.621, 0.6136, 0.8422], ["O", 0.1709, 0.947, 0.6763], ["Si", 0.9225, 0.99, 0.8334], ["Si", 0.9479, 0.228, 0.548], ["Si", 0.4206, 0.9103, 0.852], ["O", 0.9502, 0.6302, 0.5208], ["N", 0.1108, 0.774, 0.6165], ["N", 0.1675, 0.4161, 0.7468], ["O", 0.261, 0.7364, 0.6795], ["N", 0.7083, 0.5492, 0.5144], ["O", 0.655, 0.1268, 0.6366], ["O", 0.8452, 0.8848, 0.5335], ["N", 0.6615, 0.9032, 0.68], ["N", 0.4779, 0.4821, 0.4836], ["O", 0.4569, 0.1502, 0.9198], ["O", 0.8008, 0.392, 0.9754], ["Si", 0.4077, 0.362, 0.5077], ["Si", 0.9691, 0.6235, 0.9092], ["Si", 0.7824, 0.4128, 0.5017], ["N", 0.1206, 0.4568, 0.5511], ["O", 0.6212, 0.5777, 0.6439], ["N", 0.1036, 0.9335, 0.5342], ["Si", 0.9729, 0.1401, 0.9018], ["Si", 0.3545, 0.6493, 0.8501], ["N", 0.6003, 0.6367, 0.444], ["Si", 0.3674, 0.6916, 0.7048], ["O", 0.4769, 0.9393, 0.8075], ["N", 0.7507, 0.9022, 0.9373], ["O", 0.0652, 0.9954, 0.8223], ["Si", 0.12, 0.9635, 0.7766], ["O", 0.3278, 0.013, 0.8697], ["N", 0.3741, 0.4021, 0.558], ["N", 0.2918, 0.8132, 0.4844], ["N", 0.1731, 0.5985, 0.9692], ["N", 0.6022, 0.5448, 0.9815], ["Si", 0.0872, 0.5772, 0.518], ["N", 0.69, 0.3483, 0.6678], ["Si", 0.1577, 0.3108, 0.8636], ["Si", 0.6109, 0.8273, 0.9159], ["N", 0.36, 0.5903, 0.7398], ["Si", 0.1388, 0.8078, 0.6642], ["N", 0.8784, 0.8622, 0.8619], ["O", 0.244, 0.5852, 0.8266], ["N", 0.355, 0.4694, 0.9665], ["N", 0.4785, 0.608, 0.8226], ["O", 0.5948, 0.5849, 0.7514], ["N", 0.2204, 0.3179, 0.6196], ["N", 0.3977, 0.1535, 0.7734], ["Si", 0.8318, 0.6207, 0.4934], ["O", 0.8641, 0.6256, 0.8764], ["O", 0.8862, 0.9203, 0.71], ["O", 0.6121, 0.1567, 0.4596], ["O", 0.2636, 0.1219, 0.5292], ["N", 0.2082, 0.4289, 0.8939], ["O", 0.0593, 0.2303, 0.5153], ["O", 0.0817, 0.1657, 0.6661], ["Si", 0.4706, 0.5433, 0.7738], ["Si", 0.7424, 0.0794, 0.7742], ["Si", 0.9518, 0.8, 0.7279], ["O", 0.1456, 0.141, 0.9818], ["Si", 0.4014, 0.0206, 0.9135], ["O", 0.313, 0.9889, 0.9522], ["N", 0.46, 0.2689, 0.6274], ["N", 0.9672, 0.7534, 0.9384], ["Si", 0.5892, 0.1978, 0.9329], ["O", 0.8264, 0.4729, 0.6162], ["O", 0.9598, 0.9748, 0.4702], ["Si", 0.687, 0.3197, 0.7199], ["O", 0.4701, 0.3033, 0.841], ["O", 0.1594, 0.0881, 0.5973], ["Si", 0.7394, 0.6003, 0.7597], ["N", 0.3182, 0.8978, 0.5547], ["O", 0.7269, 0.9445, 0.5987], ["O", 0.0892, 0.6309, 0.8817], ["N", 0.5049, 0.2473, 0.5285], ["N", 0.864, 0.3563, 0.5409], ["Si", 0.2653, 0.529, 0.9284], ["O", 0.9835, 0.2925, 0.773], ["O", 0.1118, 0.5571, 0.4685], ["O", 0.1016, 0.196, 0.8883], ["N", 0.1564, 0.1388, 0.4487], ["N", 0.4754, 0.9897, 0.4895], ["N", 0.771, 0.4403, 0.7503], ["Si", 0.5097, 0.9065, 0.6876], ["O", 0.1209, 0.0688, 0.7413], ["N", 0.5259, 0.7833, 0.9545], ["O", 0.9776, 0.0055, 0.9246], ["O", 0.6583, 0.0615, 0.5354], ["Si", 0.7964, 0.733, 0.8521], ["N", 0.1672, 0.6817, 0.5422], ["Si", 0.8952, 0.8824, 0.9171], ["N", 0.8094, 0.7286, 0.7349], ["Si", 0.1093, 0.2121, 0.6196], ["Si", 0.5695, 0.3666, 0.8699], ["N", 0.5147, 0.7396, 0.5175], ["O", 0.3432, 0.407, 0.6864], ["O", 0.3413, 0.6204, 0.8993], ["Si", 0.2161, 0.0146, 0.559], ["N", 0.6414, 0.1081, 0.9732], ["N", 0.8776, 0.1093, 0.8631], ["Si", 0.1447, 0.5215, 0.8556], ["Si", 0.8431, 0.322, 0.7765], ["Si", 0.4951, 0.3225, 0.5784], ["N", 0.414, 0.4, 0.7702], ["O", 0.4826, 0.7687, 0.7005], ["Si", 0.7515, 0.8738, 0.7197], ["Si", 0.9287, 0.3659, 0.9541], ["N", 0.0427, 0.518, 0.5847], ["N", 0.8638, 0.4898, 0.4634], ["O", 0.4943, 0.9557, 0.6396], ["Si", 0.3913, 0.9999, 0.7734], ["N", 0.4403, 0.9925, 0.7231], ["Si", 0.3293, 0.2913, 0.656], ["Si", 0.1706, 0.0842, 0.6938], ["O", 0.803, 0.3086, 0.8248], ["O", 0.2541, 0.5612, 0.6084], ["Si", 0.9621, 0.9658, 0.5203]]}, "structure_after_r2scan": {"lattice_angstrom": [[11.229, 0.0, 0.0], [0.0, 11.229, 0.0], [0.0, 0.0, 32.453]], "sites_fractional": [["Ge", 0.0267, 0.0347, 0.4307], ["Ge", 0.2444, 0.248, 0.4255], ["Ge", 0.9917, 0.4997, 0.4328], ["Ge", 0.2901, 0.8071, 0.43], ["Ge", 0.4562, 0.9594, 0.4329], ["Ge", 0.7115, 0.2589, 0.4463], ["Ge", 0.4944, 0.5052, 0.4283], ["Ge", 0.7117, 0.72, 0.4242], ["Ge", 0.3825, 0.1213, 0.3883], ["Ge", 0.3566, 0.6303, 0.3887], ["Ge", 0.859, 0.1387, 0.3957], ["Ge", 0.8757, 0.6256, 0.3847], ["Si", 0.1165, 0.3782, 0.3874], ["Si", 0.1288, 0.8864, 0.3883], ["Si", 0.6257, 0.3737, 0.3891], ["Si", 0.6167, 0.8822, 0.3896], ["Si", 0.2509, 0.0035, 0.3455], ["Si", 0.2429, 0.4995, 0.3462], ["Si", 0.7482, 0.0026, 0.3492], ["Si", 0.7491, 0.4958, 0.3463], ["Ge", 0.9923, 0.2488, 0.3475], ["Ge", 0.0049, 0.7573, 0.3462], ["Ge", 0.5045, 0.2516, 0.3461], ["Ge", 0.4984, 0.7485, 0.3469], ["Ge", 0.1264, 0.1236, 0.3028], ["Ge", 0.3736, 0.3764, 0.3028], ["Ge", 0.1264, 0.6236, 0.3028], ["Ge", 0.3736, 0.8764, 0.3028], ["Ge", 0.6264, 0.1236, 0.3028], ["Ge", 0.8736, 0.3764, 0.3028], ["Ge", 0.6264, 0.6236, 0.3028], ["Ge", 0.8736, 0.8764, 0.3028], ["Ge", 0.0014, 0.9986, 0.2585], ["Ge", 0.2486, 0.2514, 0.2585], ["Ge", 0.0014, 0.4986, 0.2585], ["Ge", 0.2486, 0.7514, 0.2585], ["Ge", 0.5014, 0.9986, 0.2585], ["Ge", 0.7486, 0.2514, 0.2585], ["Ge", 0.5014, 0.4986, 0.2585], ["Ge", 0.7486, 0.7514, 0.2585], ["Ge", 0.3736, 0.1236, 0.2153], ["Ge", 0.3736, 0.6236, 0.2153], ["Ge", 0.8736, 0.1236, 0.2153], ["Ge", 0.8736, 0.6236, 0.2153], ["Si", 0.1264, 0.3764, 0.2153], ["Si", 0.1264, 0.8764, 0.2153], ["Si", 0.6264, 0.3764, 0.2153], ["Si", 0.6264, 0.8764, 0.2153], ["Si", 0.2486, 0.9986, 0.173], ["Si", 0.2486, 0.4986, 0.173], ["Si", 0.7486, 0.9986, 0.173], ["Si", 0.7486, 0.4986, 0.173], ["Ge", 0.0014, 0.2514, 0.173], ["Ge", 0.0014, 0.7514, 0.173], ["Ge", 0.5014, 0.2514, 0.173], ["Ge", 0.5014, 0.7514, 0.173], ["Ge", 0.1264, 0.1236, 0.1298], ["Ge", 0.3736, 0.3764, 0.1298], ["Ge", 0.1264, 0.6236, 0.1298], ["Ge", 0.3736, 0.8764, 0.1298], ["Ge", 0.6264, 0.1236, 0.1298], ["Ge", 0.8736, 0.3764, 0.1298], ["Ge", 0.6264, 0.6236, 0.1298], ["Ge", 0.8736, 0.8764, 0.1298], ["Ge", 0.001, 0.9926, 0.0814], ["Ge", 0.2575, 0.2473, 0.0868], ["Ge", 0.9984, 0.4987, 0.0845], ["Ge", 0.2458, 0.7603, 0.0849], ["Ge", 0.5033, 0.9891, 0.0839], ["Ge", 0.7692, 0.232, 0.0876], ["Ge", 0.5014, 0.4948, 0.089], ["Ge", 0.7602, 0.7454, 0.0831], ["Ge", 0.3737, 0.1162, 0.0413], ["Ge", 0.3766, 0.628, 0.0485], ["Ge", 0.8722, 0.1063, 0.033], ["Ge", 0.8746, 0.6154, 0.0344], ["Si", 0.1392, 0.38, 0.0468], ["Si", 0.1297, 0.8762, 0.0342], ["Si", 0.6391, 0.3652, 0.0558], ["Si", 0.6326, 0.8651, 0.0398], ["Si", 0.2247, 0.0356, 0.9952], ["Si", 0.2465, 0.5209, 0.0056], ["Si", 0.7051, 0.9847, 0.9831], ["Si", 0.7132, 0.4846, 0.0043], ["Ge", 0.0237, 0.2516, 0.0052], ["Ge", 0.0379, 0.7156, 0.9883], ["Ge", 0.5462, 0.22, 0.0131], ["Ge", 0.5292, 0.695, 0.0006], ["N", 0.206, 0.2755, 0.819], ["Si", 0.4864, 0.4473, 0.9564], ["O", 0.3119, 0.7935, 0.8497], ["N", 0.7421, 0.2096, 0.75], ["N", 0.2843, 0.1607, 0.6892], ["Si", 0.5442, 0.1102, 0.5057], ["N", 0.8804, 0.0776, 0.5459], ["Si", 0.7577, 0.9876, 0.5559], ["Si", 0.2299, 0.4249, 0.5848], ["Si", 0.1227, 0.6366, 0.595], ["N", 0.0401, 0.4126, 0.8359], ["N", 0.4838, 0.9199, 0.8964], ["Si", 0.5597, 0.6047, 0.4986], ["O", 0.2399, 0.9295, 0.7816], ["O", 0.4881, 0.4432, 0.9066], ["O", 0.0203, 0.8379, 0.7648], ["Si", 0.3532, 0.2783, 0.8032], ["O", 0.6193, 0.4705, 0.8474], ["Si", 0.1761, 0.1905, 0.4977], ["Si", 0.671, 0.4507, 0.6296], ["Si", 0.4079, 0.8497, 0.5144], ["Si", 0.282, 0.4392, 0.7343], ["O", 0.6599, 0.958, 0.7549], ["Si", 0.9121, 0.406, 0.5876], ["O", 0.8873, 0.2501, 0.9254], ["N", 0.6313, 0.7295, 0.8783], ["O", 0.0092, 0.7415, 0.6935], ["O", 0.9477, 0.4957, 0.9354], ["Si", 0.1918, 0.8099, 0.5286], ["N", 0.7168, 0.6548, 0.8119], ["Si", 0.0884, 0.3505, 0.7885], ["Si", 0.6225, 0.9788, 0.637], ["N", 0.5332, 0.3102, 0.9671], ["O", 0.6056, 0.3774, 0.5898], ["Si", 0.5662, 0.2346, 0.658], ["N", 0.2758, 0.2987, 0.4799], ["O", 0.7985, 0.7355, 0.4699], ["N", 0.6368, 0.2485, 0.8893], ["N", 0.9713, 0.2637, 0.5965], ["O", 0.8445, 0.0131, 0.7895], ["N", 0.5281, 0.2259, 0.7094], ["Si", 0.7326, 0.1927, 0.8515], ["Si", 0.4066, 0.1441, 0.7224], ["O", 0.6562, 0.1097, 0.8194], ["Si", 0.5948, 0.6145, 0.8425], ["O", 0.1489, 0.9373, 0.6763], ["Si", 0.9009, 0.9869, 0.8338], ["Si", 0.9332, 0.2179, 0.548], ["Si", 0.3925, 0.9102, 0.8536], ["O", 0.9404, 0.6233, 0.5213], ["N", 0.0839, 0.7621, 0.6164], ["N", 0.145, 0.4164, 0.7482], ["O", 0.23, 0.7229, 0.6794], ["N", 0.6981, 0.5397, 0.5143], ["O", 0.6405, 0.1219, 0.6395], ["O", 0.8298, 0.8753, 0.5348], ["N", 0.6379, 0.8959, 0.6807], ["N", 0.4672, 0.4741, 0.4841], ["O", 0.4372, 0.1464, 0.9231], ["O", 0.783, 0.3907, 0.9748], ["Si", 0.3953, 0.3548, 0.5086], ["Si", 0.947, 0.6249, 0.9113], ["Si", 0.7722, 0.4038, 0.5006], ["N", 0.106, 0.4482, 0.5515], ["O", 0.6062, 0.5675, 0.6435], ["N", 0.0893, 0.9238, 0.5351], ["Si", 0.9532, 0.14, 0.9018], ["Si", 0.3284, 0.6525, 0.8502], ["N", 0.5931, 0.6264, 0.4445], ["Si", 0.3404, 0.6868, 0.704], ["O", 0.453, 0.9375, 0.8097], ["N", 0.733, 0.9057, 0.9371], ["O", 0.0433, 0.9912, 0.8225], ["Si", 0.0977, 0.9574, 0.7767], ["O", 0.3051, 0.0165, 0.8717], ["N", 0.3596, 0.3947, 0.5588], ["N", 0.2787, 0.8061, 0.4847], ["N", 0.159, 0.6021, 0.9707], ["N", 0.5868, 0.5457, 0.9814], ["Si", 0.0769, 0.5688, 0.5181], ["N", 0.6679, 0.3451, 0.669], ["Si", 0.1355, 0.313, 0.8642], ["Si", 0.5949, 0.8315, 0.9168], ["N", 0.3379, 0.5867, 0.7395], ["Si", 0.1121, 0.7996, 0.6641], ["N", 0.8578, 0.8591, 0.863], ["O", 0.2184, 0.5866, 0.8274], ["N", 0.3391, 0.4727, 0.9667], ["N", 0.4522, 0.6129, 0.8227], ["O", 0.5716, 0.5855, 0.7533], ["N", 0.2029, 0.3092, 0.6199], ["N", 0.3741, 0.1497, 0.7745], ["Si", 0.8227, 0.6121, 0.4939], ["O", 0.8354, 0.6245, 0.8814], ["O", 0.8617, 0.918, 0.7113], ["O", 0.599, 0.1519, 0.4601], ["O", 0.2509, 0.1133, 0.53], ["N", 0.185, 0.432, 0.8948], ["O", 0.0455, 0.2179, 0.5157], ["O", 0.0613, 0.1567, 0.6659], ["Si", 0.4465, 0.5425, 0.7743], ["Si", 0.7194, 0.0754, 0.7752], ["Si", 0.9266, 0.7965, 0.7285], ["O", 0.1322, 0.1423, 0.9841], ["Si", 0.3779, 0.0196, 0.9154], ["O", 0.2916, 0.9854, 0.9541], ["N", 0.4418, 0.2613, 0.6283], ["N", 0.9486, 0.7554, 0.9402], ["Si", 0.5692, 0.1985, 0.9339], ["O", 0.8109, 0.463, 0.6158], ["O", 0.947, 0.9655, 0.4709], ["Si", 0.6649, 0.3157, 0.7213], ["O", 0.4423, 0.2991, 0.8431], ["O", 0.1443, 0.079, 0.5978], ["Si", 0.7164, 0.5976, 0.7612], ["N", 0.3047, 0.8892, 0.5549], ["O", 0.7071, 0.9391, 0.5995], ["O", 0.0626, 0.6334, 0.8819], ["N", 0.4912, 0.2397, 0.5294], ["N", 0.8503, 0.3463, 0.5405], ["Si", 0.2469, 0.5303, 0.9288], ["O", 0.9603, 0.2908, 0.7744], ["O", 0.1033, 0.5508, 0.4689], ["O", 0.0816, 0.1977, 0.8892], ["N", 0.1467, 0.1312, 0.4495], ["N", 0.4626, 0.9835, 0.4897], ["N", 0.7446, 0.4364, 0.7519], ["Si", 0.4857, 0.9039, 0.6875], ["O", 0.099, 0.0608, 0.7409], ["N", 0.5275, 0.8039, 0.9625], ["O", 0.9596, 0.0066, 0.9252], ["O", 0.6448, 0.0534, 0.5354], ["Si", 0.7729, 0.7297, 0.8541], ["N", 0.1569, 0.6721, 0.5432], ["Si", 0.8784, 0.883, 0.9174], ["N", 0.7852, 0.7262, 0.7367], ["Si", 0.0925, 0.2029, 0.6196], ["Si", 0.5456, 0.3644, 0.8695], ["N", 0.504, 0.7332, 0.5154], ["O", 0.3211, 0.3982, 0.6876], ["O", 0.322, 0.6226, 0.8998], ["Si", 0.2019, 0.0058, 0.5594], ["N", 0.6259, 0.1106, 0.9743], ["N", 0.8566, 0.1074, 0.8637], ["Si", 0.1192, 0.5236, 0.8564], ["Si", 0.8195, 0.3194, 0.7776], ["Si", 0.4785, 0.3128, 0.5792], ["N", 0.3905, 0.3985, 0.7719], ["O", 0.4525, 0.7661, 0.6976], ["Si", 0.7273, 0.8705, 0.721], ["Si", 0.9121, 0.3654, 0.9542], ["N", 0.0275, 0.5075, 0.5849], ["N", 0.856, 0.4831, 0.4639], ["O", 0.474, 0.958, 0.6401], ["Si", 0.3684, 0.9957, 0.7745], ["N", 0.4196, 0.9877, 0.7245], ["Si", 0.3099, 0.2831, 0.6567], ["Si", 0.1502, 0.0755, 0.6936], ["O", 0.7798, 0.3077, 0.8261], ["O", 0.237, 0.5523, 0.6098], ["Si", 0.9474, 0.9558, 0.5212]]}, "definitions": "The barrier for holes is the channel's valence edge less the insulator's, and that for electrons is the insulator's conduction edge less the channel's. By our own rule, the glass's valence edge passes over one filled level for every 20 anions, which in oxides usually puts it 0.2 to 0.7 eV under the highest, and with nitrogen can put it further. Its conduction edge passes over up to as many empty levels that are spread over fewer than ten atoms.", "notes_on_the_results": {"why_null": "Most of this design's stacks have no gap, so charge can cross their interfaces and pin the line-up. The mean barriers are left null, as are those of each stack with no gap."}, "run_times": ["r²SCAN and HSE06 on the channel's crystal in our DFT code (8 atoms): 227 s on 16 vCPUs (AMD EPYC).", "melt, quench and vibrations of the glass with PET-MAD, 6 runs (125 atoms): 1,807 to 3,124 s each on 4 vCPUs (AMD EPYC).", "r²SCAN relaxation of the glass in our DFT code, 5 runs (125 atoms): 89 to 434 s each on 16 vCPUs (AMD EPYC).", "levels of the glass in our DFT code, once with HSE06 and twice with dielectric-dependent PBE0, 5 runs (125 atoms): 281 to 481 s each on 16 vCPUs (AMD EPYC, Intel Xeon).", "r²SCAN relaxation of the glass in our DFT code, with no result: 279 s on 16 vCPUs (AMD EPYC).", "melt and quench of the insulator on the channel with PET-MAD, 10 runs (249 atoms): 1,032 to 2,041 s each on 16 vCPUs (AMD EPYC).", "r²SCAN relaxation of the stack in our DFT code, 10 runs (249 atoms): 217 to 442 s each on 16 vCPUs (AMD EPYC, Intel Xeon)."]}